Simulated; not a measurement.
{"formula": "Sc4As3Se", "space_group": "Cmmm", "property": "surface energy and work function", "of": {"face": "(1 1 0)", "termination": "half a plane of AsSe, with 2 Sc at 1.62 Å beneath it as cut"}, "method": {"name": "r²SCAN on a slab", "program": "dft", "known_error": "In our r²SCAN tests, work functions were 0.2 eV too low on average and up to 0.7 (37 faces of 16 crystals), and five elements' mean surface energies within 21% of measurement; compounds' are untested."}, "notes": ["The surface stress is rough: in our test on one face of a metal, it went from 0.8 to 1.9 N/m with the mesh and the thickness.", "The cut leaves half of one plane on each side, and a face that ends in a whole plane can have very different values.", "The cut breaks 11.6 Sc–As (2.73 to 2.74 Å) and 11.6 Sc–Se (2.77 to 2.78 Å) bonds per nm², for the two new faces together.", "The slab is bare and stoichiometric. A learned potential (PET-OMat) chose its cut and starting positions, from which r²SCAN relaxed it. A reconstruction may have been missed, and no other thickness was tried."], "values": {"surface_energy_J_per_m2": 1.48, "work_function_eV": 4.85, "tensile_surface_stress_averaged_over_directions_N_per_m": -0.4, "outer_atoms_move_out_from_slab_middle_A": {"As": -0.06, "Se": -0.04}}, "structure": {"cell": {"a": 7.749, "b": 10.932, "c": 3.865}, "sites": [["Sc", "4g", 0.2578, 0, 0], ["Sc", "4j", 0, 0.2533, 0.5], ["As", "2c", 0.5, 0, 0.5], ["As", "4e", 0.25, 0.25, 0], ["Se", "2d", 0, 0, 0.5]], "relaxed_in": "r²SCAN", "starting_structure": "a calculated one from the Alexandria database", "slab": {"atoms": 32, "thickness_A": 12.6, "surface_cell": {"a": 6.7, "b": 7.73, "gamma": 90.0}}}, "ground_state": {"method": "r²SCAN", "program": "dft", "energy_above_hull_meV_per_atom": 1, "magnetic_order": "none"}, "run_times": {"this_property": ["The learned potential PET-OMat, first guess at the structure, which DFT may not use (8 atoms): 8 s on 4 vCPUs (AMD EPYC).", "The learned potential PET-OMat, screening and relaxations of candidate slabs, 3 runs (at most 112 atoms): from 18 s (1 face) to 85 s (13 faces) on 16 vCPUs (Intel Xeon), summing to 2.2 min.", "r²SCAN relaxation in a fixed cell, 2 runs (cell with vacuum, 4 steps): 82 s (24 atoms, 50 k-points) and 2.4 min (32 atoms, 25 k-points) on 4 vCPUs (Intel Xeon).", "r²SCAN single point, 4 runs: from 21 s (8 atoms, 1,176 k-points) to 3.3 min (24 atoms, 98 k-points, cell with vacuum) on 4 vCPUs, summing to 5.9 min.", "r²SCAN relaxation in a fixed cell (32 atoms, 30 k-points, cell with vacuum, 4 steps): 48 s on 16 vCPUs (AMD EPYC).", "r²SCAN single point, 2 runs: 35 s (16 atoms, 693 k-points) and 45 s (32 atoms, 63 k-points, cell with vacuum) on 16 vCPUs (AMD EPYC).", "Together these used 1.8 vCPU-hours.", "These runs were for 3 cuts of its faces together."]}}